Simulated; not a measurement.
{"formula": "AsS5Cl", "space_group": "P1", "property": "effective masses", "method": {"name": "r²SCAN+rVV10 without spin–orbit coupling or phonons, as the bare bands' conductivity masses, averaged over each edge's carriers at 300 K", "program": "The DFT code and BoltzTraP2 26.3.1", "known_error": "In our tests against HSE06 with spin–orbit coupling, r²SCAN's mean masses were 8% off for the electrons of 12 semiconductors and 13% off for the holes of nine, which were mostly too light."}, "notes": ["A carrier's mass is the harmonic mean over directions.", "The distance to the next band is the least at one k-point, among the states within 0.1 eV of the edge.", "Coordinates of k are in the reciprocal axes of the conventional cell.", "The remaining notes are on the crystal's structure and ground state.", "The gap in r²SCAN+rVV10 is typically 20 to 30% too narrow, by our tests."], "caution": "The crystal's structure or ground state is in some doubt; see the notes after the results.", "values": {"electron_mass_mₑ": 1.5, "electron_masses_by_direction_mₑ": {"at 6° from [1−10]": 0.9, "at 19° from [111]": 1.6, "at 8° from [11−1]": 4.0}, "electron_density_of_states_mass_mₑ": 2.0, "effective_density_of_conduction_states_at_300_K_per_cm3": 7.3e+19, "conduction_bottom_at": "zone-boundary point k = (0, 0.5, −0.5)", "distance_to_the_next_conduction_band_eV": 0.27, "hole_mass_mₑ": 1.3, "hole_masses_by_direction_mₑ": {"at 4° from c": 0.67, "at 14° from [1−10]": 1.6, "at 15° from [110]": 7.2}, "hole_density_of_states_mass_mₑ": 2.6, "effective_density_of_valence_states_at_300_K_per_cm3": 1e+20, "valence_top_at": "near k = (0.41, 0.2, 0.02)", "distance_to_the_next_valence_band_eV": 0.19}, "structure": {"cell": {"a": 4.901, "b": 6.178, "c": 6.682, "alpha": 96.63, "beta": 98.71, "gamma": 112.63}, "sites": [["As", "1a", 0, 0, 0], ["S", "1a", 0.1611, 0.6995, 0.9905], ["S", "1a", 0.1903, 0.6345, 0.5023], ["S", "1a", 0.24, -0.0195, 0.5116], ["S", "1a", 0.88, -0.0081, 0.3185], ["S", "1a", 0.9153, 0.5039, 0.7062], ["Cl", "1a", 0.4576, 0.2944, 0.0958]], "relaxed_in": "r²SCAN+rVV10", "starting_structure": "a calculated one from the Alexandria database"}, "ground_state": {"method": "r²SCAN+rVV10", "program": "dft", "energy_above_hull_meV_per_atom": 30, "magnetic_order": "none"}, "notes_on_the_results": {"notes": ["The remaining notes are on the crystal's structure and ground state.", "The crystal's relaxation moved far from the starting structure."]}, "run_times": {"this_property": ["r²SCAN+rVV10 single point with band energies, 5 runs (7 atoms, 60 k-points): from 7 s to 26 s (both of those: bands at 320 k-points) on 16 vCPUs, summing to 71 s.", "r²SCAN+rVV10 single point with band energies (7 atoms, 60 k-points, bands at 1 k-point): 17 s on 4 vCPUs (Intel Xeon).", "BoltzTraP2, band interpolation and Boltzmann transport (7 atoms, 4 bands, 646 irreducible k-points): 11 s on 4 vCPUs (AMD EPYC).", "Together these used 21 vCPU-minutes."]}}